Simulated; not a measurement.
{"formula": "LaY2ScBi4", "space_group": "P2/m", "property": "optical response and colour of a metal", "method": {"name": "r²SCAN+rVV10", "program": "dft", "known_error": "In our tests on 21 metals, its reflectance near 633 nm missed the measured one by 4 percentage points in the median, but by 19 to 28 in copper, TiN and AuAl₂, and in an earlier test by 38 in VN."}, "notes": ["The spectrum is that of independent particles, without local fields or spin–orbit coupling. The free electrons' damping isn't calculated, but taken as 0.1 eV. The transitions between bands are smeared by 0.1 eV, and their lifetimes, which would smooth peaks and dips, are left out.", "A reflectance is a flat surface's at normal incidence, and the colour is that of its mirror reflection in daylight. They and ε are means over polarisations. The film is free-standing and has that mean ε, and the sunlight is AM1.5G. The sphere is far smaller than the wavelength, and a value for a range is a mean over photon energy.", "r²SCAN+rVV10 misplaces the f levels of La, so the transitions from or to them are unreliable.", "The lowest plasmon is taken as the first energy at which ε₁ rises through zero with an ε₂ under 2, or under 5 if that zero is sharp. The strongest peak of energy loss can lie far higher. Over 8 eV ε₁ often grazes zero, so the plasmon can be many eV wide, and another zero could have counted. Its energy hasn't been tested against measurement."], "values": {"unscreened_plasma_energy_of_free_electrons_eV": 1.89, "polarisation_of_plasmon_and_onset": "none, as they are those of the mean ε", "lowest_plasmon_eV": 13.66, "interband_onset_eV": null, "reflectance_percent": {"450 nm": 43, "550 nm": 42, "633 nm": 43, "650 nm": 43}, "permittivity_at_633_nm": {"ε1": 9.1, "ε2": 14}, "interband_ε2": {"0.5 eV": 3.8, "0.75 eV": 2.9, "1 eV": 16, "1.25 eV": 16, "1.5 eV": 15, "2 eV": 14, "3 eV": 13, "5 eV": 9.1}, "colour_CIELAB": {"L*": 71, "a*": 1, "b*": -1, "C*": 1}, "sunlight_absorbed_by_an_opaque_piece_percent": 57, "daylight_through_a_10_nm_film_percent": 31, "width_of_hyperbolic_range_eV": 0.0, "absorption_of_a_small_sphere_in_water_um2_per_um3": {"400 to 700 nm": 12, "700 to 1350 nm": 4.3}, "mean_interband_ε2_from_800_to_2500_nm": 11}, "structure": {"cell": {"a": 7.722, "b": 4.467, "c": 7.737, "beta": 109.47}, "sites": [["La", "1a", 0, 0, 0], ["Y", "1f", 0, 0.5, 0.5], ["Y", "1g", 0.5, 0, 0.5], ["Sc", "1e", 0.5, 0.5, 0], ["Bi", "2m", 0.264, 0, 0.7551], ["Bi", "2n", 0.2633, 0.5, 0.2542]], "relaxed_in": "r²SCAN+rVV10", "starting_structure": "a calculated one from the Alexandria database"}, "ground_state": {"method": "r²SCAN+rVV10", "program": "dft", "energy_above_hull_meV_per_atom": 41, "magnetic_order": "none"}, "notes_on_the_results": {"notes": ["The mean ε₁ first rises through zero at 0.47 eV, but with an ε₂ of 7.8 that is too damped to count as a plasmon. The lowest zero that is sharp, or has little loss, is the plasmon at 13.66 eV.", "Up to 8 eV, the mean ε₂ of the transitions between bands has a local peak of 17 at 1.2 eV. It is already over 1 at 0.3 eV, the lowest energy that is looked at, so no onset is given. A clear window, in which it stays under 1 just above the plasmon, is looked for only where the plasmon lies under 5 eV.", "The absorption of a small sphere of it in water has no strong, clear peak between 0.5 and 5 eV, but rises to 56 μm² per μm³ by 5 eV. The sphere's plasmon needs ε₁ near −3.5 and a small ε₂.", "From 4.08 eV to 4.59 eV, ε₁ is negative for one polarisation and positive for another. But to count as hyperbolic it has to be larger in size than ε₂ in both, and no such range is 0.05 eV wide. Within that stretch it comes nearest at 4.38 eV, where ε is −0.62 + 11i perpendicular to the ab plane and 0.71 + 13i along a.", "The remaining notes are on the crystal's structure and ground state.", "Spin–orbit coupling takes the ground state's density of states at the Fermi level from 0.12 to 0.16 per eV per atom."]}, "run_times": {"this_property": ["r²SCAN+rVV10 single point with independent-particle optics (8 atoms, 240 k-points, 120-point k-mesh for the optics, 148 bands, k·p interpolation between the k-points): 48 s on 16 vCPUs (AMD EPYC)."]}}